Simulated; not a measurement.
{"formula": "Ba2IrGa7", "space_group": "P-4m2", "property": "optical response and colour of a metal", "method": {"name": "r²SCAN", "program": "dft", "known_error": "In our tests on 21 metals, its reflectance near 633 nm missed the measured one by 4 percentage points in the median, but by 19 to 28 in copper, TiN and AuAl₂, and in an earlier test by 38 in VN."}, "notes": ["The spectrum is that of independent particles, without local fields or spin–orbit coupling. The free electrons' damping isn't calculated, but taken as 0.1 eV. The transitions between bands are smeared by 0.1 eV, and their lifetimes, which would smooth peaks and dips, are left out.", "A reflectance is a flat surface's at normal incidence, and the colour is that of its mirror reflection in daylight. They and ε are means over polarisations. The film is free-standing and has that mean ε, and the sunlight is AM1.5G. The sphere is far smaller than the wavelength, and a value for a range is a mean over photon energy.", "The lowest plasmon is taken as the first energy at which ε₁ rises through zero with an ε₂ under 2, or under 5 if that zero is sharp. The strongest peak of energy loss can lie far higher. Over 8 eV ε₁ often grazes zero, so the plasmon can be many eV wide, and another zero could have counted. Its energy hasn't been tested against measurement."], "values": {"unscreened_plasma_energy_of_free_electrons_eV": 3.79, "least_unscreened_plasma_energy_over_polarisations_eV": 2.6, "polarisation_of_plasmon_and_onset": "across c", "lowest_plasmon_eV": 12.01, "interband_onset_eV": null, "reflectance_percent": {"450 nm": 51, "550 nm": 60, "633 nm": 62, "650 nm": 63}, "permittivity_at_633_nm": {"ε1": -9.3, "ε2": 21}, "interband_ε2": {"0.5 eV": 67, "0.75 eV": 48, "1 eV": 28, "1.25 eV": 23, "1.5 eV": 35, "2 eV": 20, "3 eV": 13, "5 eV": 7.8}, "plasmonic_quality_−ε1/ε2_at_633_nm": 0.44, "colour_CIELAB": {"L*": 82, "a*": -1, "b*": 8, "C*": 8}, "sunlight_absorbed_by_an_opaque_piece_percent": 38, "daylight_through_a_10_nm_film_percent": 25, "width_of_hyperbolic_range_eV": 0.0, "absorption_of_a_small_sphere_in_water_um2_per_um3": {"400 to 700 nm": 16, "700 to 1350 nm": 4.7}, "mean_interband_ε2_from_800_to_2500_nm": 37}, "structure": {"cell": {"a": 4.525, "c": 10.637}, "sites": [["Ba", "2g", 0, 0.5, 0.244], ["Ir", "1a", 0, 0, 0], ["Ga", "1b", 0.5, 0.5, 0], ["Ga", "1c", 0.5, 0.5, 0.5], ["Ga", "1d", 0, 0, 0.5], ["Ga", "2g", 0, 0.5, 0.632], ["Ga", "2g", 0, 0.5, 0.8865]], "relaxed_in": "r²SCAN", "starting_structure": "a calculated one from the Alexandria database"}, "ground_state": {"method": "r²SCAN", "program": "dft", "energy_above_hull_meV_per_atom": 89, "magnetic_order": "none"}, "notes_on_the_results": {"notes": ["The free electrons' plasma energy is 3.79 eV (4.3 across c and 2.6 along c). The plasmon is given for light polarised across c, where the crystal conducts best. That polarisation's ε₁ first rises through zero at 1.28 eV, but with an ε₂ of 24 that is too damped to count as a plasmon. The lowest zero that is sharp, or has little loss, is the plasmon at 12.01 eV.", "Up to 8 eV, the mean ε₂ of the transitions between bands has a local peak of 37 at 1.6 eV. For light polarised across c, the ε₂ of the transitions between bands is already over 1 at 0.3 eV, the lowest energy that is looked at, so no onset is given. A clear window, in which it stays under 1 just above the plasmon, is looked for only where the plasmon lies under 5 eV.", "At 633 nm, by axis, ε is −14 + 24i across c and 0.44 + 15i along c. Depending on the polarisation, it reflects 69% across c and 49% along c, a contrast of 20 points.", "The absorption of a small sphere of it in water has no strong, clear peak between 0.5 and 5 eV, but rises to 69 μm² per μm³ by 5 eV. The sphere's plasmon needs ε₁ near −3.5 and a small ε₂.", "From 1.94 eV to 3.73 eV, ε₁ is negative for one polarisation and positive for another, and that is the widest of several such stretches. But to count as hyperbolic it has to be larger in size than ε₂ in both, and no such range is 0.05 eV wide. Within that stretch it comes nearest at 3.40 eV, where ε is −4.3 + 11i across c and 3.2 + 13i along c."]}, "run_times": {"this_property": ["r²SCAN single point with independent-particle optics (10 atoms, 294 k-points, 147-point k-mesh for the optics, 142 bands, k·p interpolation between the k-points): 81 s on 4 vCPUs (AMD EPYC)."]}}